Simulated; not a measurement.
{"formula": "MgTaNbO6", "space_group": "P-31c", "property": "band gap under pressure", "method": {"name": "r²SCAN, from cells of slightly less and more volume with the shape and atoms relaxed, at 0 K", "program": "dft", "known_error": "In our tests of r²SCAN on nine mostly stiff crystals without moments, the gap's dE/d ln V was on average 1.0 eV from the measured one and its dE/dP 7 meV per GPa, though a soft crystal's error per GPa can be many times that."}, "notes": ["The slopes leave out spin–orbit coupling, which can change them.", "The remaining notes are on the crystal's structure and ground state.", "In a wide-gap oxide of Ti, V, Nb, Ta, Mo or W, the gap in r²SCAN is typically 0 to 15% below the measured edge of absorption, by our tests."], "caution": "The crystal's structure or ground state is in some doubt; see the notes after the results.", "structure": {"cell": {"a": 5.186, "c": 8.999}, "sites": [["Mg", "2b", 0, 0, 0], ["Ta", "2c", "1/3", "2/3", 0.25], ["Nb", "2d", "2/3", "1/3", 0.25], ["O", "12i", 0.0005, 0.3507, 0.1332]], "relaxed_in": "r²SCAN", "starting_structure": "a calculated one from the Alexandria database"}, "values": {"gap_slope_with_pressure_meV_per_GPa": -15.6, "gap_slope_with_log_volume_eV": 1.94, "least_direct_gap_slope_with_log_volume_eV": 1.36, "hydrostatic_bulk_modulus_GPa": 125}, "ground_state": {"method": "r²SCAN", "program": "dft", "energy_above_hull_meV_per_atom": 99, "band_gap_eV": 3.77, "band_gap_with_spin_orbit_eV": 3.77, "magnetic_order": "none"}, "notes_on_the_results": {"notes": ["With 2% less and more volume (steps of 0.02 in ln V), and the shape and atoms relaxed, the pressure changes by +2.64 and −2.35 GPa, which is a bulk modulus of 125 GPa. Each 1% of volume changes a by 0.18% and c by 0.64%.", "The r²SCAN gap changes by −42 meV when squeezed and by +36 meV when stretched, so dE/d ln V is 1.94 eV and dE/dP is −15.6 meV per GPa.", "The least direct gap changes by −29 meV when squeezed and by +25 meV when stretched, so its dE/d ln V is 1.36 eV and its dE/dP is −10.9 meV per GPa.", "The remaining notes are on the crystal's structure and ground state.", "Another structure of this formula, one built by analogy with a form of MnTaNbO₆, in space group P2_12_12, lies 99 meV per atom below the crystal."]}, "run_times": {"this_property": ["r²SCAN relaxation in a fixed cell, 5 runs (18 atoms, 245 k-points): from 9 s (1 step) to 20 s (3 steps) on 16 vCPUs (Intel Xeon), summing to 68 s.", "r²SCAN single point with band energies, 3 runs (18 atoms, 48 k-points): from 12 s (bands at 25 k-points) to 14 s (bands at 26 k-points) on 4 vCPUs (Intel Xeon), summing to 40 s.", "Together these used 21 vCPU-minutes."]}}